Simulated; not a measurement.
{"formula": "Ba3Sr2Ca2", "space_group": "C2/m", "property": "magnetic ground state among collinear orders", "method": {"name": "r²SCAN", "program": "dft", "known_error": "On metals with no moment on V to Ni or in an f shell in our tests, it told rightly whether a magnet has a net moment or is an antiferromagnet in 4 of 7, gave moments to 7 of 18 that have no magnetic order, and made weak magnets' moments several times too large. Its competing phases and elements may have used any of our builds. Put on one zero, their energies agreed within 0.13 meV per atom in nine of ten, but about one magnetic run in fifty ended in another state."}, "notes": ["The moments are spins alone, and a site's is that within a sphere whose radius is about 0.4 of its atom's shortest bond.", "A label such as Ba2 counts that element's sites, in the structure's order.", "The polarisation is averaged over about 0.1 eV."], "caution": "Some of these results are doubtful; see the notes after them.", "structure": {"cell": {"a": 15.594, "b": 4.785, "c": 10.806, "beta": 97.57}, "sites": [["Ba", "2a", 0, 0, 0], ["Ba", "4i", 0.2707, 0, 0.8403], ["Sr", "4i", 0.1375, 0, 0.4396], ["Ca", "4i", 0.4404, 0, 0.2994]], "relaxed_in": "r²SCAN", "starting_structure": "a calculated one from the Alexandria database"}, "values": {"magnetic_order": "ferrimagnetic", "kind_of_order_is_decided_in_this_method": false, "net_moment_μB_per_formula_unit": 0.06, "magnetisation_T": 0.002, "site_moments_μB": {"Ba2": [0.06, -0.06], "Ca": [0.03, -0.03]}, "spin_polarisation_at_fermi_level_percent": 35}, "ground_state": {"method": "r²SCAN", "program": "dft", "energy_above_hull_meV_per_atom": 16}, "notes_on_the_results": {"notes": ["The magnetic order is undecided, since a rougher run with opposed spins, which are slight within the atomic spheres, ended near or below parallel spins and wasn't followed up. The values are for the lowest of the other states. Spins are parallel out to 4.19 Å, and opposed in all of the Ba2–Ba2 pairs at 4.32 Å and in none at 4.79 Å. DFT often gives a metal weak moments that the real one lacks, so this one's may not be real.", "This is the lowest state, but for one that is told of below, found from 15 collinear starts. With the two compared states relaxed and with the full k-points, the best other state whose large spins aren't parallel, which has no moments, lies 76 meV per magnetic atom higher. One rougher run, whose opposed spins are slight within the atomic spheres, ended 7.0 meV per magnetic atom below parallel spins, and isn't counted among the other states. So parallel spins may lead by less or not at all. The atoms that count as magnetic here are 2/3 of the Ba and half of the Ca.", "In its magnetic order, a distortion shifts atoms by up to 0.02 Å, which is averaged out in the structure that is given."]}}